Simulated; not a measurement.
{"formula": "Y3MgRhIr2Sn2", "space_group": "Amm2", "property": "Mössbauer parameters", "of": {"nucleus": "119Sn"}, "method": {"name": "r²SCAN", "program": "dft", "known_error": "In our tests its isomer shifts missed 27 measured ones by 0.12 mm/s on average, and its splittings were typically a quarter off, and too large for tin(II)."}, "notes": ["The parameters are for atoms at rest. Velocities are for the γ ray of 23.87 keV. The splitting has the sign of eQVzz, for the excited level's tabulated quadrupole moment Q of −132 mb (Stone, IAEA, INDC(NDS)-0833, 2021).", "The isomer shift is against CaSnO₃ or SnO₂, from the density at the nucleus by a straight line that is fitted to the measured shifts of 27 sites. How well it ranks similar crystals hasn't been tested.", "Spin–orbit coupling is left out, which can move the gradients at and beside Ir and Sn. In our tests it moved some heavy elements' by next to nothing, and Bi's in Bi₂Se₃ by over half."], "values": {"sites": {"Sn": {"isomer_shift_mm_per_s": 1.66, "quadrupole_splitting_mm_per_s": -0.34, "Vzz_1e21_V_per_m2": 4.06, "asymmetry": 0.08, "Vzz_axis": "towards a neighbouring Ir"}}}, "structure": {"cell": {"a": 4.003, "b": 12.688, "c": 7.426}, "sites": [["Y", "2a", 0, 0, 0], ["Y", "4d", 0, 0.2085, 0.3926], ["Mg", "2b", 0.5, 0, 0.3487], ["Rh", "2a", 0, 0, 0.6059], ["Ir", "4e", 0.5, 0.1622, 0.0933], ["Sn", "4e", 0.5, 0.1286, 0.7162]], "relaxed_in": "r²SCAN", "starting_structure": "a calculated one from the Open Quantum Materials Database"}, "ground_state": {"method": "r²SCAN", "program": "dft", "energy_above_hull_meV_per_atom": 25, "magnetic_order": "none"}, "notes_on_the_results": {"notes": ["By Löwdin's projections, Sn's valence shell holds 1.35 s and 2.97 p electrons, of which the p orbital along the axis of Vzz holds 0.94 electrons, and the two across it 1.01 each on average. These counts move charge from anions to cations, so they compare only between sites with like neighbours, and to about 0.03 electron. In our tests an imbalance of under 0.2 electron followed the gradient poorly. In a few test crystals an s electron was worth about +3.6 mm/s of shift, and a p electron −0.4."]}, "run_times": {"this_property": ["r²SCAN single point with electric field gradients, 2 runs (9 atoms): 19 s (960 k-points) and 35 s (2,112 k-points) on 16 vCPUs (AMD EPYC).", "r²SCAN single point (9 atoms, 480 k-points): 52 s on 4 vCPUs (AMD EPYC).", "Together these used 18 vCPU-minutes."]}}